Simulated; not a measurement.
{"title": "Sb in place of N, by its depth in InN(10-10)", "sort": "surface segregation", "process": "epitaxy on InN from the vapour, or its doping, pretreatment or contamination", "equation": "Sb (deep) + N (shallow) → Sb (shallow) + N (deep)", "surface": "InN(10-10): the unreconstructed m-plane. It is clean.", "series": [{"series": "surface segregation, as the dopant changes (its sublattice: anion sites; crystal: InN; face: (10-10); cover: none)", "what_changes": "the dopant", "here": "Sb"}, {"series": "surface segregation, as the crystal changes (dopant: Sb; its sublattice: anion sites; face: (10-10); cover: none)", "what_changes": "the crystal", "here": "InN"}, {"series": "surface segregation, as the face changes (dopant: Sb; its sublattice: anion sites; crystal: InN; cover: none)", "what_changes": "the face", "here": "(10-10)"}], "method": {"slab": "The slab has 10 atomic layers, and was built at the bulk's r²SCAN+rVV10 lattice constants. Its lowest two layers are held, as is the underside's ending of H. The top's reconstruction and cover were chosen, and weren't tested against others. The dopant was relaxed from the lattice's sites. No other form, such as an interstitial, was searched for. For this record DFT relaxed all but the 48 held atoms of the slab's 176 (In₈₀SbN₇₉H₁₆), in a periodic cell of 14.15 by 11.41 Å at 90° (1.61 nm²) that is 27.5 Å high.", "dft": "Plane-wave PAW DFT in our DFT code, with a cutoff of 510 eV (around which the plane waves fade out), a 2×2 mesh of k-points shifted from Γ by 0.5 and 0.5 of a step, Gaussian smearing of 0.02 eV and a dipole correction. Structures were converged on r²SCAN+rVV10's own forces, to 0.03 eV/Å unless a doubt says otherwise, by our optimiser, in which a learned potential only chooses the next point. Each energy is then a single point with a search for lower electronic states, magnetic ones included. The values in HSE06-D3(BJ), rev-vdW-DF2 and RPBE are such single points on r²SCAN+rVV10's structures, and not those methods' own minima or saddles. RPBE has no dispersion term, so can put a state that dispersion binds, as it does a large adsorbed molecule, far too high.", "search": "Each slab was relaxed by DFT from the built lattice, with no search for rebuilt forms, so a lower form may exist."}, "known_errors": ["This sort of step missed our check against measurements. Against 6 measured segregation enthalpies on Si(001) and Ge(001), r²SCAN+rVV10 was off by 0.29 eV on average (53% of their mean size), and too low in 4. On the same structures the error was 0.30 eV (53%) in HSE06-D3(BJ), 0.26 eV (47%) in rev-vdW-DF2, 0.28 eV (51%) in RPBE. Of 9 differences over 0.3 eV between those cases, r²SCAN+rVV10 had the right sign in 8, and was off by 0.39 eV (72%) on average. The references are all one laboratory's, from growth that may not have reached equilibrium, and no compound was checked.", "On our structures, mostly of non-metals, VASP's single points repeated 133 of r²SCAN+rVV10's barriers to 0.008 eV on average (1% of their mean size), and 159 reaction energies to 0.012 eV (1%). A finer k-mesh moved such values by under 0.01 eV on average (under 1%), and by 0.17 eV at most.", "Segregation energies can depend more on the k-mesh than that average, where the dopant gives a carrier. A dopant can also give its carrier to the surface's own states, and its energy then needn't have levelled off by the deep reference's layer.", "Energies are electronic ones, extrapolated to no smearing, with no zero-point, thermal or entropy terms and no spin–orbit coupling. They hold for this slab and coverage, and the slab's size wasn't varied for this case."], "doubts": ["Some of these results are doubtful; see the notes after them."], "values": [{"quantity": "segregation energy to the top atomic layer", "definition": "The neutral slab's energy with the Sb atom there, less that with it in the sixth atomic layer, so it's negative where the shallower site is favoured. There is one Sb atom to 161 Å² of the face, so neither state is the dilute bulk's.", "eV": {"r²SCAN+rVV10": -3.6, "HSE06-D3(BJ)": -3.41, "rev-vdW-DF2": -3.52, "RPBE": -3.67}, "agreement": "The slab's 3 methods with dispersion agree on the sign, and span 0.19 eV, or 5% of r²SCAN+rVV10's value. RPBE, without dispersion, has the same sign as r²SCAN+rVV10."}, {"quantity": "segregation energy to the second atomic layer", "definition": "As for the value before, at this site.", "eV": {"r²SCAN+rVV10": -1.34, "HSE06-D3(BJ)": -1.07, "rev-vdW-DF2": -1.3, "RPBE": -1.36}, "agreement": "The slab's 3 methods with dispersion agree on the sign, and span 0.27 eV, or 20% of r²SCAN+rVV10's value. RPBE, without dispersion, has the same sign as r²SCAN+rVV10."}, {"quantity": "segregation energy to the third atomic layer", "definition": "As for the value before, at this site.", "eV": {"r²SCAN+rVV10": -0.52, "HSE06-D3(BJ)": -0.49, "rev-vdW-DF2": -0.6, "RPBE": -0.75}, "agreement": "The slab's 3 methods with dispersion agree on the sign, and span 0.11 eV, or 21% of r²SCAN+rVV10's value. RPBE, without dispersion, has the same sign as r²SCAN+rVV10."}, {"quantity": "segregation energy to the fourth atomic layer", "definition": "As for the value before, at this site.", "eV": {"r²SCAN+rVV10": -0.12, "HSE06-D3(BJ)": -0.1, "rev-vdW-DF2": -0.13, "RPBE": -0.13}, "agreement": "The slab's 3 methods with dispersion agree on the sign, and span 0.03 eV, or 25% of r²SCAN+rVV10's value. RPBE, without dispersion, has the same sign as r²SCAN+rVV10."}], "states": {"about": "All of these are r²SCAN+rVV10's, unless a key names another method. An atom's number is its place in the cell, and a bonded neighbour is any atom within about 1.3 times the sum of the covalent radii, which at a saddle can be a mere contact. A slab's gap and edges are those of the whole thin slab at its k-points, surface states and underside included, so they aren't the material's own. Those points omit Γ, so they can overstate even the slab's gap, and serve only to compare states. The dipole is the whole cell's, and is positive where its positive end is on top.", "each": [{"state": "Sb in the top atomic layer", "formula": "In₈₀SbN₇₉H₁₆", "forms_relaxed_by_dft": 1, "bonded_neighbours_Å": {"Sb6": "In2 2.72, In26 2.83, In27 2.83"}, "bader_charges_e": {"Sb6": -0.46}, "gap_eV": {"r²SCAN+rVV10": 0.74, "HSE06-D3(BJ)": 1.18}, "band_edges_from_the_vacuum_eV": {"r²SCAN+rVV10": {"highest_filled": -5.09, "lowest_empty": -4.35}, "HSE06-D3(BJ)": {"highest_filled": -5.28, "lowest_empty": -4.1}}, "dipole_e_Å": 0.46, "positions_Å": "In2 5.31 2.79 20.89; Sb6 5.31 5.19 22.17; In26 3.50 5.68 20.05; In27 7.11 5.68 20.05"}, {"state": "Sb in the second atomic layer", "formula": "In₈₀SbN₇₉H₁₆", "forms_relaxed_by_dft": 1, "bonded_neighbours_Å": {"Sb22": "In2 2.67, In1 2.67, In18 2.78, In34 2.99"}, "bader_charges_e": {"Sb22": -0.5}, "gap_eV": {"r²SCAN+rVV10": 0.9, "HSE06-D3(BJ)": 1.47}, "band_edges_from_the_vacuum_eV": {"r²SCAN+rVV10": {"highest_filled": -5.07, "lowest_empty": -4.18}, "HSE06-D3(BJ)": {"highest_filled": -5.39, "lowest_empty": -3.92}}, "dipole_e_Å": 0.63, "positions_Å": "In1 1.39 3.49 21.11; In2 5.68 3.50 21.10; In18 3.54 -0.75 20.12; Sb22 3.54 1.93 20.85; In34 3.54 2.80 17.99"}, {"state": "Sb in the third atomic layer", "formula": "In₈₀SbN₇₉H₁₆", "forms_relaxed_by_dft": 1, "bonded_neighbours_Å": {"Sb38": "In57 2.64, In58 2.64, In34 2.67, In26 2.77, In42 3.35"}, "bader_charges_e": {"Sb38": -0.78}, "gap_eV": {"r²SCAN+rVV10": 0.69, "HSE06-D3(BJ)": 1.14}, "band_edges_from_the_vacuum_eV": {"r²SCAN+rVV10": {"highest_filled": -5.04, "lowest_empty": -4.35}, "HSE06-D3(BJ)": {"highest_filled": -5.23, "lowest_empty": -4.09}}, "dipole_e_Å": 0.47, "positions_Å": "In26 3.54 5.80 20.95; In34 3.54 2.46 17.85; Sb38 3.54 5.09 18.28; In42 3.54 8.42 17.95; In57 1.51 5.78 16.73; In58 5.57 5.78 16.73"}, {"state": "Sb in the fourth atomic layer", "formula": "In₈₀SbN₇₉H₁₆", "forms_relaxed_by_dft": 1, "bonded_neighbours_Å": {"Sb54": "In34 2.62, In35 2.62, In66 2.64, In50 2.64"}, "bader_charges_e": {"Sb54": -0.74}, "gap_eV": {"r²SCAN+rVV10": 1.03, "HSE06-D3(BJ)": 1.51}, "band_edges_from_the_vacuum_eV": {"r²SCAN+rVV10": {"highest_filled": -5.26, "lowest_empty": -4.23}, "HSE06-D3(BJ)": {"highest_filled": -5.46, "lowest_empty": -3.96}}, "dipole_e_Å": 0.57, "positions_Å": "In34 3.18 3.04 18.11; In35 7.43 3.04 18.11; In50 5.31 -0.61 16.93; Sb54 5.31 2.04 16.95; In66 5.31 2.98 14.48"}, {"state": "Sb in the sixth atomic layer", "formula": "In₈₀SbN₇₉H₁₆", "forms_relaxed_by_dft": 1, "bonded_neighbours_Å": {"Sb86": "In98 2.62, In65 2.62, In66 2.62, In82 2.64"}, "bader_charges_e": {"Sb86": -0.75}, "gap_eV": {"r²SCAN+rVV10": 1.02, "HSE06-D3(BJ)": 1.49}, "band_edges_from_the_vacuum_eV": {"r²SCAN+rVV10": {"highest_filled": -5.29, "lowest_empty": -4.27}, "HSE06-D3(BJ)": {"highest_filled": -5.48, "lowest_empty": -4.0}}, "dipole_e_Å": 0.54, "positions_Å": "In65 1.41 3.00 15.08; In66 5.66 3.00 15.08; In82 3.54 -0.61 13.84; Sb86 3.54 2.03 13.89; In98 3.54 2.98 11.46"}]}, "notes_on_the_results": {"doubts": ["The slab is bonded otherwise in the state “Sb in the third atomic layer” than in “Sb in the sixth atomic layer” (Sb38–In42 formed), so the energy between them includes that rebuilding."]}, "run_times": ["r²SCAN+rVV10 relaxation in our DFT code, with the learned potential PET-MAD choosing the steps, 5 runs (176 atoms): 230 to 587 s each on 16 vCPUs (AMD EPYC, Intel Xeon).", "r²SCAN+rVV10 single point in our DFT code, with a search for lower electronic states, 5 runs (176 atoms): 365 to 1,219 s each on 16 vCPUs (AMD EPYC, Intel Xeon).", "rev-vdW-DF2 single point in our DFT code, with a search for lower electronic states, 5 runs (176 atoms): 246 to 760 s each on 16 vCPUs (AMD EPYC, Intel Xeon).", "RPBE single point in our DFT code, with a search for lower electronic states, 5 runs (176 atoms): 207 to 836 s each on 16 vCPUs (AMD EPYC, Intel Xeon).", "HSE06-D3(BJ) single point in our DFT code, with a search for lower electronic states, 5 runs (176 atoms): 39 to 45 s each on one H100."]}